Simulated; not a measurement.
{"material": "amorphous SiO₂/largely crystalline HfO₂ with an oxide layer of 50% Gd and 50% Tm", "family": "dipole layers between amorphous silica and largely crystalline hafnia", "design": {"dopant": "Tm", "codopant": "Gd", "share": 50}, "added_cations_1e14_per_cm2": {"Gd": 3.63, "Tm": 3.63}, "method": "Learned potentials made this structure. NEP89 quenched the two films, and PET-MAD relaxed them, and then, with every mass set to 25 u, melted the middle of the stack at 5000 K, held it at 3200 K for 4.5 ps, cooled it to 1400 K in 9 ps and then to 100 K, and relaxed it. r²SCAN in VASP at 420 eV (PAW, Γ point, dipole correction) then relaxed it for up to 12 steps, towards 0.12 eV/Å. Atoms tagged 0 stayed where the potentials put them, and those tagged 2 moved as one body. A threshold shift is the vacuum step of a blank, which is the same stack with a layer of HfO₂, less this stack's. The learned potential is poor for open 4f shells, so it melted Y in place of Gd, and only the DFT relaxation tells the two apart. There Gd is trivalent, with its 4f electrons held in the core, so their levels are left out of the gap. The learned potential is poor for open 4f shells, so it melted Lu in place of Tm, and only the DFT relaxation tells the two apart. There Tm is trivalent, with its 4f electrons held in the core, so their levels are left out of the gap. Our DFT code has no PAW file of Eu, Gd or Yb with 4f in the core, so VASP calculated these cells. The undoped ones are our DFT code's.", "check_against_measurements": "This method missed its check: for six elements, differences between mean shifts were 0.32 V off, where 0.25 was allowed and predicting no change gives 0.44. That supports a large change's direction, and not its size. The other quantities are unchecked. Measured with Gd alone, in other stacks: about −0.35 V from a cap of unknown dose, though +0.11 V without the gate's silicon overlayer (Caraveo-Frescas et al., Applied Physics Letters, 2012). No measured shift was compared for Tm.", "limits": "There is no silicon channel, gate metal or fixed charge, and the layer was put at the interface by hand. The potentials have no explicit long-range electrostatics. PET-MAD's energies favour large dipoles more than r²SCAN's do, so it probably exaggerates differences between layers. The slab's free faces can set its gap. The melt's height is fixed by an assumed volume for each oxide, which the added thickness mostly repeats.", "note": "This is one small glass. Its step scatters from glass to glass by 0.6 to 1.2 V, depending on the layer, so only the mean of many is a prediction. A state's shares are of its weight inside VASP's PAW spheres, and another division would give other shares.", "caution": "Some of these results are doubtful; see the notes after them.", "zero_of_the_shifts": "The blank only adds HfO₂ to HfO₂, which should shift nothing, yet its vacuum step lies 0.26 ± 0.05 V from that of the stack with no layer, for an unknown cause. So the zero of these shifts is unsure by about that much, and those from the blank were mostly more negative than the measured ones.", "threshold_shift_of_all_cells_V": {"mean": -0.281, "standard_error": 0.082, "cells": 128, "mean_from_the_stack_with_no_layer": -0.016}, "r2SCAN": {"vacuum_step_hafnia_less_silica_eV": -0.558, "slab_gap_eV": 3.565, "highest_filled_state_shares": {"O": 0.92, "Si": 0.0, "Hf": 0.07, "Gd": 0.0, "Tm": 0.01}, "lowest_empty_state_shares": {"O": 0.23, "Si": 0.04, "Hf": 0.1, "Gd": 0.6, "Tm": 0.04}, "threshold_shift_V": -1.233, "largest_force_left_eV_per_angstrom": 0.18, "dopants": {"Gd": {"effective_coordination_number": 4.6, "oxygen_bond_angstrom": 2.269, "share_of_its_oxygens_on_Si": 0.62, "share_of_its_oxygens_on_Hf": 0.44}, "Tm": {"effective_coordination_number": 5.5, "oxygen_bond_angstrom": 2.225, "share_of_its_oxygens_on_Si": 0.18, "share_of_its_oxygens_on_Hf": 0.77}}, "Si_O_Si_bridges": 42, "oxygens_on_one_Si": 12, "O_O_bonds": 0}, "structure_from_the_learned_potentials": {"cell_angstrom": [10.5, 10.5, 29.0], "elements": "O O Si O Si O Si O O O O Si O Si O O Si O O O O O O Si O O O O Si O O O Si Si Si O O Si O O Si O Si O O Si Si O O Si O Si Si O Si Si O O O O O O O O O O O Si O O Si Si Hf O O Hf O Hf Hf O O O O O O Hf O Hf O O O O O Hf Hf O Hf Hf O O Hf Hf O O Hf Hf Hf O O Hf O Hf O O O O O O Hf Hf O O O Hf O Hf O O O O O O O O O O O O Hf O O O Hf Hf Gd O Gd O Gd Tm O O O Tm O O Gd O O O O O Tm Tm", "tags": "11100011000100101010111111001111011110100100110001010000101110011011010122222211221222221121222212211121121121211122221212121121112111112112112111111111111111111111", "positions_angstrom": [[5.421, 1.892, 8.858], [3.117, 5.86, 9.895], [0.386, 6.353, 10.696], [10.055, 2.446, 8.927], [4.059, 4.326, 5.977], [10.076, 6.903, 7.769], [3.154, 6.504, 11.388], [5.793, 2.499, 12.797], [9.13, 8.247, 5.89], [6.52, 6.773, 7.732], [8.006, 0.011, 5.822], [4.607, 8.974, 10.669], [5.602, 4.932, 5.911], [1.937, 6.441, 5.669], [0.978, 7.492, 9.718], [5.473, 0.71, 6.559], [7.607, 5.408, 13.434], [7.048, 4.171, 7.964], [7.345, 6.729, 12.427], [9.766, 10.467, 7.675], [8.847, 0.269, 10.046], [5.645, 7.981, 9.941], [4.254, 10.051, 9.52], [4.019, 1.143, 9.242], [4.867, 4.18, 9.608], [9.733, 7.02, 11.654], [3.003, 5.303, 5.131], [2.064, 6.485, 7.294], [8.84, 0.072, 11.618], [6.339, 5.204, 14.33], [2.024, 3.565, 9.354], [4.044, 5.968, 12.568], [3.913, 1.186, 6.403], [8.238, 7.634, 11.408], [6.158, 3.322, 9.112], [5.124, 9.714, 12.053], [1.554, 6.287, 11.854], [9.46, 9.825, 6.185], [7.105, 3.042, 10.414], [7.665, 1.368, 8.017], [1.809, 9.397, 5.926], [8.066, 7.657, 9.794], [6.841, 5.403, 6.908], [6.835, 9.361, 7.935], [8.017, 9.165, 12.01], [0.529, 3.355, 10.044], [6.793, 7.977, 8.791], [0.389, 10.054, 5.401], [3.007, 0.001, 5.694], [5.804, 2.305, 14.475], [3.948, 2.685, 5.685], [3.348, 4.483, 9.066], [1.074, 7.456, 8.129], [0.328, 6.162, 5.364], [9.141, 1.09, 8.691], [9.542, 6.713, 6.242], [8.068, 9.803, 15.299], [3.537, 4.511, 7.458], [4.672, 3.177, 15.231], [5.059, 0.797, 14.647], [10.461, 4.948, 10.054], [3.166, 1.264, 7.849], [1.465, 8.93, 7.489], [8.041, 1.338, 12.268], [3.335, 8.107, 11.15], [2.218, 7.992, 5.164], [10.333, 10.31, 12.104], [7.253, 2.745, 11.982], [8.254, 5.712, 6.129], [3.459, 1.687, 10.634], [6.946, 0.243, 7.065], [0.556, 10.26, 13.57], [9.803, 8.853, 23.432], [2.799, 2.356, 21.863], [8.048, 4.76, 23.858], [8.052, 0.946, 22.343], [9.797, 2.358, 21.86], [4.55, 0.946, 22.346], [1.754, 6.254, 17.898], [7.655, 3.739, 19.669], [2.799, 7.604, 21.847], [1.051, 9.998, 23.864], [0.526, 6.553, 16.041], [8.054, 10.002, 23.864], [9.801, 5.076, 22.044], [6.302, 8.855, 23.436], [6.3, 10.33, 22.054], [1.052, 6.191, 22.326], [7.297, 2.259, 14.967], [10.332, 2.387, 19.087], [4.548, 10.001, 23.869], [0.902, 6.308, 20.119], [9.806, 7.604, 21.844], [2.801, 3.609, 23.445], [6.3, 3.612, 23.44], [8.049, 2.316, 23.816], [9.135, 5.235, 16.377], [9.799, 3.61, 23.442], [9.802, 10.33, 22.048], [5.976, 6.316, 18.334], [3.833, 1.591, 16.549], [9.373, 0.598, 19.057], [4.552, 2.314, 23.82], [3.343, 6.147, 16.675], [7.574, 7.489, 18.763], [1.051, 0.945, 22.342], [6.116, 0.496, 18.968], [0.809, 10.129, 19.775], [1.051, 7.555, 23.802], [0.065, 8.222, 20.018], [1.051, 4.754, 23.86], [0.929, 2.907, 17.455], [1.979, 0.546, 13.394], [2.118, 2.318, 15.826], [6.301, 5.077, 22.038], [8.054, 7.562, 23.798], [6.296, 2.357, 21.86], [2.803, 5.074, 22.046], [3.496, 2.814, 19.682], [8.052, 6.195, 22.324], [4.25, 10.287, 17.42], [4.552, 4.758, 23.86], [8.432, 6.326, 20.117], [2.8, 8.852, 23.434], [5.189, 7.848, 15.206], [6.232, 4.269, 18.546], [1.046, 2.311, 23.817], [10.003, 3.178, 15.895], [8.902, 9.023, 19.299], [0.451, 8.719, 14.102], [6.303, 7.607, 21.846], [7.665, 1.025, 17.701], [2.276, 4.092, 18.446], [1.754, 9.567, 16.378], [4.549, 1.079, 20.173], [7.733, 0.795, 20.2], [4.554, 7.561, 23.798], [6.21, 9.031, 18.649], [8.677, 1.113, 15.866], [2.801, 10.329, 22.051], [10.096, 0.354, 17.196], [5.032, 2.459, 18.002], [4.551, 6.193, 22.325], [2.251, 9.78, 18.167], [4.191, 5.487, 14.678], [0.577, 8.004, 18.121], [3.88, 0.95, 12.521], [0.551, 2.871, 11.577], [0.878, 2.825, 13.942], [10.25, 8.699, 16.252], [10.202, 0.842, 14.457], [7.982, 4.042, 12.596], [4.672, 4.274, 19.92], [9.589, 4.358, 19.903], [2.446, 1.499, 18.22], [7.514, 4.421, 16.987], [6.302, 9.197, 14.129], [1.804, 4.767, 14.172], [8.544, 7.13, 17.066], [9.023, 5.697, 14.28], [10.441, 4.841, 17.915], [3.003, 7.939, 18.588], [4.708, 7.819, 17.306], [0.592, 6.457, 13.911]]}, "structure_after_r2SCAN": {"cell_angstrom": [10.5, 10.5, 29.0], "elements": "O O Si O Si O Si O O O O Si O Si O O Si O O O O O O Si O O O O Si O O O Si Si Si O O Si O O Si O Si O O Si Si O O Si O Si Si O Si Si O O O O O O O O O O O Si O O Si Si Hf O O Hf O Hf Hf O O O O O O Hf O Hf O O O O O Hf Hf O Hf Hf O O Hf Hf O O Hf Hf Hf O O Hf O Hf O O O O O O Hf Hf O O O Hf O Hf O O O O O O O O O O O O Hf O O O Hf Hf Gd O Gd O Gd Tm O O O Tm O O Gd O O O O O Tm Tm", "tags": "11100011000100101010111111001111011110100100110001010000101110011011010122222211221222221121222212211121121121211122221212121121112111112112112111111111111111111111", "positions_angstrom": [[5.411, 1.941, 8.812], [3.133, 5.927, 9.833], [0.387, 6.375, 10.676], [10.055, 2.446, 8.927], [4.059, 4.326, 5.977], [10.076, 6.903, 7.769], [3.162, 6.569, 11.327], [5.812, 2.566, 12.728], [9.13, 8.247, 5.89], [6.52, 6.773, 7.732], [8.006, 0.011, 5.822], [4.613, 9.016, 10.644], [5.602, 4.932, 5.911], [1.937, 6.441, 5.669], [0.963, 7.528, 9.71], [5.473, 0.71, 6.559], [7.614, 5.421, 13.357], [7.048, 4.171, 7.964], [7.332, 6.731, 12.352], [9.766, 10.467, 7.675], [8.806, 0.26, 10.021], [5.645, 7.999, 9.938], [4.3, 10.098, 9.494], [4.029, 1.18, 9.224], [4.872, 4.218, 9.61], [9.745, 7.041, 11.645], [3.003, 5.303, 5.131], [2.064, 6.485, 7.294], [8.847, 0.088, 11.592], [6.344, 5.18, 14.239], [2.013, 3.625, 9.338], [4.101, 6.051, 12.472], [3.913, 1.186, 6.403], [8.249, 7.651, 11.384], [6.156, 3.35, 9.11], [5.131, 9.77, 12.012], [1.577, 6.311, 11.804], [9.46, 9.825, 6.185], [7.125, 3.042, 10.377], [7.665, 1.368, 8.017], [1.809, 9.397, 5.926], [8.076, 7.667, 9.773], [6.841, 5.403, 6.908], [6.835, 9.361, 7.935], [8.041, 9.176, 11.996], [0.516, 3.385, 10.009], [6.793, 7.977, 8.791], [0.389, 10.054, 5.401], [3.007, 0.001, 5.694], [5.802, 2.409, 14.409], [3.948, 2.685, 5.685], [3.352, 4.517, 9.062], [1.074, 7.456, 8.129], [0.328, 6.162, 5.364], [9.141, 1.09, 8.691], [9.542, 6.713, 6.242], [8.089, 9.892, 15.215], [3.537, 4.511, 7.458], [4.616, 3.252, 15.111], [5.089, 0.88, 14.614], [10.445, 4.98, 10.026], [3.166, 1.264, 7.849], [1.465, 8.93, 7.489], [8.049, 1.35, 12.241], [3.31, 8.18, 11.093], [2.218, 7.992, 5.164], [10.363, 10.348, 12.014], [7.285, 2.769, 11.947], [8.254, 5.712, 6.129], [3.458, 1.759, 10.587], [6.946, 0.243, 7.065], [0.56, 10.328, 13.496], [9.689, 8.93, 23.19], [2.685, 2.433, 21.621], [7.934, 4.837, 23.616], [7.938, 1.023, 22.101], [9.683, 2.435, 21.618], [4.436, 1.023, 22.104], [1.671, 6.378, 17.791], [7.536, 3.721, 19.498], [2.685, 7.681, 21.605], [0.937, 10.075, 23.622], [0.502, 6.657, 15.964], [7.94, 10.079, 23.622], [9.687, 5.154, 21.802], [6.188, 8.932, 23.194], [6.186, 10.408, 21.812], [0.938, 6.269, 22.084], [7.299, 2.382, 14.879], [10.243, 2.456, 18.892], [4.434, 10.078, 23.627], [0.825, 6.438, 19.908], [9.692, 7.681, 21.602], [2.687, 3.686, 23.203], [6.186, 3.69, 23.198], [7.935, 2.393, 23.574], [9.102, 5.34, 16.284], [9.685, 3.687, 23.2], [9.688, 10.408, 21.806], [5.936, 6.418, 18.164], [3.781, 1.684, 16.422], [9.287, 0.676, 18.908], [4.438, 2.391, 23.578], [3.291, 6.241, 16.631], [7.53, 7.583, 18.609], [0.937, 1.022, 22.1], [6.029, 0.579, 18.776], [0.76, 10.3, 19.65], [0.937, 7.633, 23.56], [0.069, 8.38, 19.869], [0.937, 4.831, 23.618], [0.884, 2.999, 17.331], [1.971, 0.618, 13.343], [2.078, 2.434, 15.713], [6.187, 5.154, 21.796], [7.94, 7.639, 23.556], [6.182, 2.434, 21.618], [2.689, 5.151, 21.804], [3.429, 2.935, 19.526], [7.938, 6.272, 22.082], [4.24, 10.413, 17.332], [4.438, 4.836, 23.618], [8.279, 6.34, 19.924], [2.686, 8.93, 23.192], [5.164, 7.868, 15.126], [6.154, 4.369, 18.404], [0.932, 2.388, 23.575], [9.946, 3.24, 15.783], [8.89, 9.095, 19.132], [0.464, 8.789, 14.019], [6.189, 7.684, 21.604], [7.605, 1.093, 17.536], [2.207, 4.186, 18.336], [1.752, 9.765, 16.25], [4.458, 1.171, 19.961], [7.641, 0.845, 20.005], [4.44, 7.638, 23.556], [6.19, 9.119, 18.499], [8.666, 1.227, 15.767], [2.687, 10.406, 21.809], [10.05, 0.434, 17.074], [4.979, 2.593, 17.825], [4.437, 6.27, 22.083], [2.206, 9.918, 18.052], [4.184, 5.602, 14.619], [0.581, 8.195, 17.981], [3.873, 1.026, 12.498], [0.527, 2.908, 11.536], [0.829, 2.93, 13.864], [10.193, 8.843, 16.143], [10.17, 0.883, 14.365], [8.043, 4.066, 12.529], [4.595, 4.408, 19.742], [9.455, 4.376, 19.724], [2.402, 1.618, 18.086], [7.489, 4.541, 16.877], [6.305, 9.254, 14.079], [1.813, 4.874, 14.092], [8.54, 7.226, 16.935], [9.013, 5.758, 14.198], [10.402, 4.917, 17.78], [2.945, 8.086, 18.496], [4.646, 7.927, 17.24], [0.574, 6.55, 13.848]]}, "notes_on_the_results": {"known_limit": "Where our DFT code holds a lanthanide's 4f shell in the core, it uses pslibrary's PAW files with an added f projector. That projector was set by agreement with VASP, so a repeat in VASP isn't wholly independent. "}, "run_times": ["melt and quench of 2 cells with the learned potential PET-MAD, 64 runs (164 atoms): 3,252 to 5,712 s each on 4 vCPUs (AMD EPYC, Intel Xeon).", "r²SCAN relaxation in VASP, 128 runs (164 atoms): 1,380 to 11,804 s each on 16 vCPUs (AMD EPYC, Intel Xeon).", "HSE06 single point in VASP, 4 runs (164 atoms): 1,364 to 2,276 s each on 16 vCPUs (AMD EPYC)."]}